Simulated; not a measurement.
{"formula": "Hf5GaSn3", "space_group": "P6_3/mcm", "property": "optical response and colour of a metal", "method": {"name": "r²SCAN", "program": "dft", "known_error": "In our tests on 21 metals, its reflectance near 633 nm missed the measured one by 4 percentage points in the median, but by 19 to 28 in copper, TiN and AuAl₂, and in an earlier test by 38 in VN."}, "notes": ["The spectrum is that of independent particles, without local fields or spin–orbit coupling. The free electrons' damping isn't calculated, but taken as 0.1 eV. The transitions between bands are smeared by 0.1 eV, and their lifetimes, which would smooth peaks and dips, are left out.", "A reflectance is a flat surface's at normal incidence, and the colour is that of its mirror reflection in daylight. They and ε are means over polarisations. The film is free-standing and has that mean ε, and the sunlight is AM1.5G. The sphere is far smaller than the wavelength, and a value for a range is a mean over photon energy.", "The lowest plasmon is taken as the first energy at which ε₁ rises through zero with an ε₂ under 2, or under 5 if that zero is sharp. The strongest peak of energy loss can lie far higher. Over 8 eV ε₁ often grazes zero, so the plasmon can be many eV wide, and another zero could have counted. Its energy hasn't been tested against measurement."], "values": {"unscreened_plasma_energy_of_free_electrons_eV": 3.11, "least_unscreened_plasma_energy_over_polarisations_eV": 2.37, "polarisation_of_plasmon_and_onset": "along c", "lowest_plasmon_eV": 18.05, "interband_onset_eV": null, "reflectance_percent": {"450 nm": 46, "550 nm": 50, "633 nm": 49, "650 nm": 50}, "permittivity_at_633_nm": {"ε1": 6.2, "ε2": 19}, "interband_ε2": {"0.5 eV": 41, "0.75 eV": 34, "1 eV": 23, "1.25 eV": 20, "1.5 eV": 16, "2 eV": 18, "3 eV": 15, "5 eV": 11}, "colour_CIELAB": {"L*": 76, "a*": -2, "b*": 4, "C*": 4}, "sunlight_absorbed_by_an_opaque_piece_percent": 48, "daylight_through_a_10_nm_film_percent": 23, "width_of_hyperbolic_range_eV": 0.0, "absorption_of_a_small_sphere_in_water_um2_per_um3": {"400 to 700 nm": 13, "700 to 1350 nm": 5.6}, "mean_interband_ε2_from_800_to_2500_nm": 25}, "structure": {"cell": {"a": 8.598, "c": 5.807}, "sites": [["Hf", "4d", "1/3", "2/3", 0], ["Hf", "6g", 0.2656, 0, 0.25], ["Ga", "2b", 0, 0, 0], ["Sn", "6g", 0.6101, 0, 0.25]], "relaxed_in": "r²SCAN", "starting_structure": "a calculated one from the Materials Project"}, "ground_state": {"method": "r²SCAN", "program": "dft", "energy_above_hull_meV_per_atom": 0, "magnetic_order": "none"}, "notes_on_the_results": {"notes": ["The free electrons' plasma energy is 3.11 eV (2.4 across c and 4.2 along c). The plasmon is given for light polarised along c, where the crystal conducts best. That polarisation's ε₁ first rises through zero at 1.48 eV, but with an ε₂ of 22 that is too damped to count as a plasmon. The lowest zero that is sharp, or has little loss, is the plasmon at 18.05 eV.", "For light polarised along c, the ε₂ of the transitions between bands is already over 1 at 0.3 eV, the lowest energy that is looked at, so no onset is given. A clear window, in which it stays under 1 just above the plasmon, is looked for only where the plasmon lies under 5 eV.", "At 633 nm, by axis, ε is 9.6 + 19i across c and −0.67 + 18i along c. Depending on the polarisation, it reflects 48% across c and 53% along c, a contrast of 5 points.", "The absorption of a small sphere of it in water has no strong, clear peak between 0.5 and 5 eV, but rises to 40 μm² per μm³ by 5 eV. The sphere's plasmon needs ε₁ near −3.5 and a small ε₂.", "From 0.95 eV to 1.48 eV, ε₁ is negative for one polarisation and positive for another, and that is the widest of several such stretches. But to count as hyperbolic it has to be larger in size than ε₂ in both, and no such range is 0.05 eV wide. Within that stretch it comes nearest at 1.09 eV, where ε is 4.5 + 19i across c and −7.1 + 29i along c."]}, "run_times": {"this_property": ["r²SCAN single point with independent-particle optics (18 atoms, 200 k-points, 156 empty bands): 40 min on 16 vCPUs (AMD EPYC)."]}}